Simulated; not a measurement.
{"formula": "CaYCo2Si4", "space_group": "Amm2", "property": "relaxed structure and formation energy", "method": {"name": "r²SCAN", "program": "dft", "known_error": "On alloys and other crystals with few anions or none in our tests, it missed measured formation enthalpies by 0.05 eV per atom and volumes by 1.5% on average. Its competing phases and elements may have used any of our builds. Put on one zero, their energies agreed within 0.13 meV per atom in nine of ten, but about one magnetic run in fifty ended in another state."}, "notes": ["A learned potential took the relaxation's first steps, and DFT finished it. No distortion of lower symmetry was looked for, except any that an order of spins or orbitals brings, so the crystal may be unstable against one.", "The hull is built from a list of measured and predicted phases of these elements, in the same method. Most of those were relaxed by a learned potential and then loosely by DFT, which in a few left the potential's cell as it was.", "In our tests the cohesive energies of 22 transition metals missed by 0.4 eV per atom on average, and a compound carries its elements' errors in proportion.", "The states at the Fermi level are averaged over about 0.1 eV.", "A label such as Co1 counts that element's sites, in the structure's order.", "Our list of phases has no other structure of this formula, so none was compared.", "r²SCAN puts the magnetic metals Cr, Fe and Co too low in energy beside many of their compounds, so one that has been made can seem unstable, most of all where that element is among its competing phases. In our tests, the formation energies of CoSb, Co₂P, Zr₂Co, HfCo₂, FeGe, FeSi and Cr₃Si lay about 0.1 to 0.2 eV per atom above measured ones, but those of Pt's alloys with Cr or Fe (CrPt₃, FePt, FePt₃ and Fe₃Pt) lay about as far below."], "structure": {"cell": {"a": 3.925, "b": 4.087, "c": 16.314}, "sites": [["Ca", "2a", 0, 0, 0], ["Y", "2b", 0.5, 0, 0.2165], ["Co", "2a", 0, 0, 0.7857], ["Co", "2b", 0.5, 0, 0.4262], ["Si", "2a", 0, 0, 0.3552], ["Si", "2a", 0, 0, 0.6512], ["Si", "2b", 0.5, 0, 0.5644], ["Si", "2b", 0.5, 0, 0.8559]], "relaxed_in": "r²SCAN", "before_relaxation": {"source": "a calculated one from the Open Quantum Materials Database", "space_group": "Amm2", "cell": {"a": 3.93, "b": 4.088, "c": 16.421}, "sites": [["Ca", "2a", 0, 0, 0], ["Y", "2b", 0.5, 0, 0.2151], ["Co", "2a", 0, 0, 0.7851], ["Co", "2b", 0.5, 0, 0.4263], ["Si", "2a", 0, 0, 0.3541], ["Si", "2a", 0, 0, 0.6502], ["Si", "2b", 0.5, 0, 0.5643], ["Si", "2b", 0.5, 0, 0.8559]]}}, "values": {"formation_energy_eV_per_atom": -0.609, "energy_above_hull_meV_per_atom": 50, "cohesive_energy_eV_per_atom": 4.9, "band_gap_eV": 0.0, "states_at_fermi_level_per_eV_per_atom": 0.51, "unenhanced_sommerfeld_coefficient_mJ_per_K2_per_mol_of_atoms": 1.2, "density_g_per_cm3": 4.56, "volume_Å3_per_atom": 16.35, "magnetic_order": "none", "dimensions_of_bonding": 3, "is_polar": true, "nearest_neighbours_Å": {"Co–Si": 2.2, "Y–Si": 3.0, "Ca–Si": 3.02}, "neighbours": {"Ca": "10 Si at 3.02 to 3.20 Å and 4 Co at 3.08 Å", "Y": "10 Si at 3.00 to 3.21 Å and 4 Co at 3.05 Å", "Co1": "5 Si (1 at 2.20, 2 at 2.27 and 2 at 2.34 Å) and 4 Y at 3.05 Å", "Co2": "5 Si (1 at 2.25, 2 at 2.28 and 2 at 2.34 Å) and 4 Ca at 3.08 Å", "Si1 and Si4": "4 Co at 2.27 to 2.34 Å, 4 Si at 2.83 Å, 2 Y at 3.00 to 3.06 Å and 2 Ca at 3.06 to 3.12 Å", "Si2": "1 Co at 2.20 Å, 2 Si at 2.42 Å, 4 Y at 3.03 Å and 2 Ca at 3.20 Å", "Si3": "1 Co at 2.25 Å, 2 Si at 2.42 Å, 4 Ca at 3.02 Å and 2 Y at 3.21 Å"}, "shortest_distances_of_other_pairs_Å": {"Co–Co": 3.64, "Ca–Ca": 3.92, "Y–Y": 3.92}, "lowest_mixture_of_other_formulas": [{"formula": "CaSi", "space_group": "Cmcm", "share_of_atoms": 0.25, "formation_energy_eV_per_atom": -0.609, "structure_is_from": "the Materials Project"}, {"formula": "YCo3Si6", "space_group": "P-3m1", "share_of_atoms": 0.25, "formation_energy_eV_per_atom": -0.557, "structure_is_from": "our own calculations"}, {"formula": "Y2Co3Si5", "space_group": "C2/c", "share_of_atoms": 0.25, "formation_energy_eV_per_atom": -0.712, "structure_is_from": "the Materials Project"}, {"formula": "YCo2Si2", "space_group": "I4/mmm", "share_of_atoms": 0.25, "formation_energy_eV_per_atom": -0.76, "structure_is_from": "the Materials Project"}], "energy_above_that_mixture_meV_per_atom": 50}, "notes_on_the_results": {"notes": ["The formation energy is relative to fcc Ca, hcp Y (ferromagnetic in r²SCAN, unlike the real metal; the moments lower that metal by about 40 meV per Y atom), ferromagnetic fcc Co (lower in r²SCAN than its usual form) and diamond Si.", "No lower state came from starting with parallel or opposed spins."]}, "run_times": {"relaxation_and_ground_state": ["The learned potential PET-OMat, first guess at the structure, which DFT may not use (8 atoms): 10 s on 4 vCPUs (AMD EPYC).", "r²SCAN single point, 10 runs (8 atoms): from 10 s (64 k-points, spin-polarised) to 25 s (672 k-points) on 4 vCPUs (AMD EPYC), summing to 2.8 min.", "r²SCAN single point, 4 runs (16 atoms, spin-polarised, light settings): from 14 s (140 k-points) to 34 s (192 k-points) on 16 vCPUs (AMD EPYC), summing to 89 s.", "r²SCAN relaxation, 2 runs (8 atoms): 10 s (270 k-points, 6 steps) and 16 s (672 k-points, 4 steps) on 16 vCPUs (AMD EPYC).", "r²SCAN single point with band energies (8 atoms, 320 k-points, bands at 286 k-points): 11 s on 16 vCPUs (AMD EPYC).", "Together these used 45 vCPU-minutes."]}}